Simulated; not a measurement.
{"material": "Im-3m Li(100) on I4/m Zr₅Te₄(110)", "family": "joints between two conductors", "design": {"substrate": "Zr5Te4", "film": "Li", "fit": 1}, "method": "One abrupt interface between two stoichiometric slabs in vacuum, at 0 K, with the film strained to the substrate. Indices are on the axes of each space group's standard setting. Each crystal was relaxed beforehand in r²SCAN+rVV10 in VASP. The learned potential PET-MAD ranked its faces and endings, and with D3 chose the arrangement, and but for magnetic metals and some other magnets set the film's thinning and inner displacements and each slab's far face, which DFT holds as they are. r²SCAN+rVV10 in our DFT code (PAW, 480 eV, dipole correction) relaxed up to 6 Å on each side of the interface, and the same atoms of each slab alone, for up to three pairs of endings. The values are those of the pair with the highest work of separation less the cost of its two cuts, which is the potential's less what the bare slabs gain in DFT.", "check_against_measurements": {"summary": "The works were compared with published values for 30 pairs. The 6 pairs of solid elements, whose values rest on estimated surface energies, were 0.27 J/m² off (root mean square), but the 24 of a metal on a carbide, nitride or boride, mostly measured as liquid drops and then raised by 28% (the median by which the solid metals' calculated surface energies exceed their liquids' measured surface tensions), were 1.3 J/m² too high on average, and their differences hardly beat predicting none (1.15 against 1.26 J/m²). The work functions of 41 faces, nearly all of elements, were 0.31 eV off, and 0.11 eV too low on average. Works between other compounds, and the distance, are unchecked. About a fifth of the library was added after this comparison: most of its magnets, ordered alloys and semimetals, every crystal of over 24 atoms, and those with Pr, Nd or a noble gas.", "properties": {"work of separation": {"bar": "missed, with an error in a change of 1.18 J/m², against a bar of 0.45 and 1.44 for predicting no change", "least_change_taken_as_resolved": "1.45 J/m²"}, "contact potential": {"bar": "missed, with an error in a change of 0.41 eV, against a bar of 0.30 and 0.82 for predicting no change", "least_change_taken_as_resolved": "0.45 eV"}}}, "warnings": ["Nothing tests how far the two crystals would react in time, or whether this interface could be grown. Other faces, endings or oxygen contents can give very different values."], "caution": "Some of these results are doubtful; see the notes after them.", "substrate": {"formula": "Zr5Te4", "space_group": "I4/m", "lattice_lengths_A": [10.804, 10.804, 3.87], "face": "(110)", "cells_in_the_ending": 1, "outer_planes_before_relaxing": "ZrTe, Te at 0.8 Å, Zr at 2.1 Å, Zr at 2.5 Å", "on_the_relaxed_bare_face": "each element's outermost atom lies at a depth of 0.0 Å for Te and 0.4 Å for Zr", "bare_work_function_eV": 3.61}, "film": {"formula": "Li", "space_group": "Im-3m", "lattice_lengths_A": [3.474, 3.474, 3.474], "face": "(100)", "cells_in_the_ending": 1, "outer_planes_before_relaxing": "Li, Li at 1.7 Å", "note": "The lattice lengths are the unstrained crystal's, and the bare levels the strained film's.", "bare_work_function_eV": 3.11}, "fit": "10 cells of Li(100) on 4 of Zr₅Te₄(110), with [02-1] along [001], in 118.3 Å² and 142 atoms; the film is strained by −0.4% and −1.7% in the plane and +2.0% along its normal", "values": {"work_of_separation_J_per_m2": 0.92, "shortest_distance_across_A": 2.63, "contact_potential_eV": -0.5}, "standard_errors": {}, "definitions": {"work_of_separation_J_per_m2": "The energy to part the interface into two relaxed slabs, with the film still strained.", "shortest_distance_across_A": "The shortest distance between an atom of the substrate and one of the film.", "contact_potential_eV": "The film's work function less the substrate's, on the bare faces that join."}, "search": ["the learned potential PET-MAD, with D3's dispersion, relaxed 32 placings, and has a work of separation of 1.09 J/m² for this one", "Zr₅Te₄ ends, before relaxing and in one cell of its face, in ZrTe, Te at 0.8 Å, Zr at 2.1 Å, Zr at 2.5 Å"], "other_endings": [], "bonding": "shortest distance across 2.63 Å (Li–Te, the film's atom first); contacts within 1.17 times their covalent radii and 0.7 Å of both atoms' shortest: Li–Te 16.1 per nm² at 2.63–3.07 Å, Li–Zr 9.3 per nm² at 2.94–3.46 Å", "structure": {"cell_A": [[-7.739, 0.0, 0.0], [0.0, -15.279, 0.0], [0.0, 0.0, 38.4]], "symbols": "Te Zr Te Zr Zr Zr Te Zr Te Te Zr Te Zr Zr Zr Te Zr Te Te Zr Te Zr Zr Zr Te Zr Te Te Zr Te Zr Zr Zr Te Zr Te Te Zr Te Zr Zr Zr Te Zr Te Te Zr Te Zr Zr Zr Te Zr Te Te Zr Te Zr Zr Zr Te Zr Te Te Zr Te Zr Zr Zr Te Zr Te Li Li Li Li Li Li Li Li Li Li Li Li Li Li Li Li Li Li Li Li Li Li Li Li Li Li Li Li Li Li Li Li Li Li Li Li Li Li Li Li Li Li Li Li Li Li Li Li Li Li Li Li Li Li Li Li Li Li Li Li Li Li Li Li Li Li Li Li Li Li", "substrate_atoms": 72, "positions_from_the_learned_potential_A": [[-1.94, -5.96, 6.74], [-1.94, -0.45, 7.1], [-3.87, -2.58, 7.52], [-3.87, -5.2, 8.83], [-5.8, -7.65, 9.35], [-1.93, -2.46, 9.75], [-1.93, -5.1, 11.05], [-3.87, -7.19, 11.76], [-3.87, -1.76, 11.84], [-3.87, -5.88, 14.39], [-3.87, -0.45, 14.47], [-1.95, -2.54, 15.22], [-1.93, -5.18, 16.5], [-3.84, -7.64, 16.92], [-3.88, -2.45, 17.46], [-3.83, -5.17, 18.75], [-1.72, -7.19, 19.28], [-2.04, -1.65, 19.63], [-0.0, -13.6, 6.74], [-0.0, -8.09, 7.1], [-1.94, -10.21, 7.52], [-1.93, -12.84, 8.83], [-3.87, -0.01, 9.35], [-7.74, -10.1, 9.75], [-0.0, -12.74, 11.05], [-1.93, -14.83, 11.76], [-1.93, -9.4, 11.84], [-1.93, -13.52, 14.39], [-1.93, -8.09, 14.47], [-7.72, -10.18, 15.2], [-7.73, -12.82, 16.46], [-1.97, -15.27, 16.95], [-1.98, -10.06, 17.34], [-1.99, -12.68, 18.58], [-0.08, -14.73, 19.28], [-0.01, -9.52, 19.41], [-5.81, -5.96, 6.74], [-5.81, -0.45, 7.1], [-0.0, -2.58, 7.52], [-7.74, -5.2, 8.83], [-1.94, -7.65, 9.35], [-5.8, -2.46, 9.75], [-5.8, -5.1, 11.05], [-0.0, -7.19, 11.76], [-7.74, -1.76, 11.84], [-0.0, -5.88, 14.39], [-0.0, -0.45, 14.47], [-5.82, -2.53, 15.24], [-5.76, -5.18, 16.49], [-7.72, -7.62, 16.93], [-0.05, -2.38, 17.45], [-7.67, -5.01, 18.73], [-5.91, -7.25, 19.26], [-5.82, -1.58, 19.54], [-3.87, -13.6, 6.74], [-3.87, -8.09, 7.1], [-5.81, -10.21, 7.52], [-5.8, -12.84, 8.83], [-0.0, -0.01, 9.35], [-3.87, -10.1, 9.75], [-3.87, -12.74, 11.05], [-5.8, -14.83, 11.76], [-5.8, -9.4, 11.84], [-5.8, -13.52, 14.39], [-5.8, -8.09, 14.47], [-3.87, -10.18, 15.13], [-3.92, -12.79, 16.45], [-5.81, -15.24, 16.95], [-5.71, -10.04, 17.39], [-5.84, -12.64, 18.71], [-3.91, -14.71, 19.29], [-3.75, -9.28, 19.56], [-6.56, -13.37, 31.66], [-1.14, -14.13, 29.77], [-6.56, -13.37, 28.05], [-1.14, -14.14, 26.34], [-6.03, -13.45, 24.46], [-0.53, -13.93, 23.02], [-6.14, -13.26, 21.37], [-0.37, -1.14, 31.66], [-2.69, -1.91, 29.77], [-0.37, -1.15, 28.05], [-2.69, -1.91, 26.34], [-0.39, -1.11, 24.47], [-2.77, -2.34, 22.68], [-0.04, -1.77, 21.44], [-3.47, -14.89, 31.66], [-5.79, -0.38, 29.77], [-3.47, -14.9, 28.05], [-5.79, -0.38, 26.34], [-3.36, -14.95, 24.43], [-5.35, -0.53, 22.21], [-2.27, -15.1, 21.68], [-6.56, -5.73, 31.66], [-1.14, -6.49, 29.77], [-6.56, -5.73, 28.05], [-1.14, -6.5, 26.34], [-6.73, -5.89, 24.74], [-1.62, -6.32, 22.97], [-7.23, -5.78, 21.49], [-1.92, -4.2, 31.66], [-4.24, -4.96, 29.77], [-1.92, -4.2, 28.05], [-4.24, -4.97, 26.34], [-1.97, -4.16, 24.71], [-4.49, -4.92, 23.27], [-1.92, -4.27, 20.68], [-5.01, -2.67, 31.66], [-7.33, -3.43, 29.77], [-5.01, -2.67, 28.05], [-7.33, -3.44, 26.34], [-5.04, -2.45, 24.6], [-7.32, -3.64, 23.31], [-5.33, -3.92, 20.7], [-0.37, -8.78, 31.66], [-2.69, -9.55, 29.77], [-0.37, -8.79, 28.05], [-2.69, -9.55, 26.34], [-0.53, -8.71, 24.64], [-2.95, -9.39, 22.4], [-0.32, -8.49, 21.78], [-3.47, -7.25, 31.66], [-5.79, -8.02, 29.77], [-3.47, -7.26, 28.05], [-5.79, -8.02, 26.34], [-3.49, -7.36, 24.73], [-5.75, -7.89, 23.01], [-3.84, -6.71, 21.32], [-1.92, -11.84, 31.66], [-4.24, -12.6, 29.77], [-1.92, -11.84, 28.05], [-4.24, -12.61, 26.34], [-2.01, -11.76, 24.53], [-3.73, -12.68, 22.43], [-1.15, -11.79, 20.99], [-5.01, -10.31, 31.66], [-7.33, -11.07, 29.77], [-5.01, -10.31, 28.05], [-7.33, -11.08, 26.34], [-4.88, -10.39, 24.44], [-7.31, -11.04, 23.28], [-5.68, -10.38, 20.99]], "relaxed_positions_A": [[-1.94, -5.96, 6.74], [-1.94, -0.45, 7.1], [-3.87, -2.58, 7.52], [-3.87, -5.2, 8.83], [-5.8, -7.65, 9.35], [-1.93, -2.46, 9.75], [-1.93, -5.1, 11.05], [-3.87, -7.19, 11.76], [-3.87, -1.76, 11.84], [-3.87, -5.88, 14.39], [-3.87, -0.45, 14.47], [-1.95, -2.54, 15.23], [-1.95, -5.17, 16.53], [-3.86, -7.65, 16.93], [-3.91, -2.54, 17.43], [-3.86, -5.24, 18.75], [-1.64, -7.21, 19.29], [-2.03, -1.74, 19.58], [-0.0, -13.6, 6.74], [-0.0, -8.09, 7.1], [-1.94, -10.21, 7.52], [-1.93, -12.84, 8.83], [-3.87, -0.01, 9.35], [-7.74, -10.1, 9.75], [0.0, -12.74, 11.05], [-1.93, -14.83, 11.76], [-1.93, -9.4, 11.84], [-1.93, -13.52, 14.39], [-1.93, -8.09, 14.47], [-7.72, -10.18, 15.19], [-7.71, -12.8, 16.47], [-1.97, -15.28, 16.94], [-1.99, -10.09, 17.3], [-1.99, -12.66, 18.55], [-0.19, -14.75, 19.27], [-0.02, -9.6, 19.42], [-5.81, -5.96, 6.74], [-5.81, -0.45, 7.1], [-0.0, -2.58, 7.52], [-7.74, -5.2, 8.83], [-1.94, -7.65, 9.35], [-5.8, -2.46, 9.75], [-5.8, -5.1, 11.05], [0.0, -7.19, 11.76], [-7.74, -1.76, 11.84], [0.0, -5.88, 14.39], [0.0, -0.45, 14.47], [-5.81, -2.53, 15.21], [-5.76, -5.16, 16.5], [-7.72, -7.64, 16.91], [-0.0, -2.42, 17.41], [-7.68, -5.01, 18.68], [-6.02, -7.26, 19.28], [-5.81, -1.56, 19.52], [-3.87, -13.6, 6.74], [-3.87, -8.09, 7.1], [-5.81, -10.21, 7.52], [-5.8, -12.84, 8.83], [-0.0, -0.01, 9.35], [-3.87, -10.1, 9.75], [-3.87, -12.74, 11.05], [-5.8, -14.83, 11.76], [-5.8, -9.4, 11.84], [-5.8, -13.52, 14.39], [-5.8, -8.09, 14.47], [-3.88, -10.18, 15.11], [-3.93, -12.77, 16.46], [-5.81, -15.25, 16.94], [-5.73, -10.13, 17.37], [-5.82, -12.72, 18.72], [-3.79, -14.74, 19.29], [-3.79, -9.26, 19.53], [-6.53, -13.42, 31.9], [-1.11, -14.19, 30.01], [-6.52, -13.43, 28.29], [-1.11, -14.19, 26.58], [-6.01, -13.58, 24.61], [-0.55, -13.95, 23.15], [-6.13, -13.44, 21.4], [-0.33, -1.2, 31.9], [-2.65, -1.96, 30.01], [-0.33, -1.2, 28.29], [-2.65, -1.97, 26.58], [-0.31, -1.13, 24.57], [-2.64, -2.48, 22.85], [-0.01, -1.86, 21.41], [-3.43, -14.95, 31.9], [-5.75, -0.44, 30.01], [-3.43, -14.96, 28.29], [-5.75, -0.44, 26.58], [-3.3, -15.05, 24.57], [-5.34, -0.67, 22.29], [-2.27, -15.24, 21.75], [-6.53, -5.78, 31.9], [-1.11, -6.55, 30.01], [-6.52, -5.79, 28.29], [-1.11, -6.55, 26.58], [-6.74, -5.97, 24.87], [-1.63, -6.32, 23.02], [-7.2, -5.73, 21.54], [-1.88, -4.26, 31.9], [-4.2, -5.02, 30.01], [-1.88, -4.26, 28.29], [-4.2, -5.03, 26.58], [-1.94, -4.26, 24.92], [-4.5, -4.98, 23.42], [-1.93, -4.3, 20.64], [-4.98, -2.73, 31.9], [-7.3, -3.49, 30.01], [-4.98, -2.73, 28.29], [-7.3, -3.5, 26.58], [-4.96, -2.48, 24.74], [-7.29, -3.63, 23.46], [-5.14, -3.84, 20.8], [-0.33, -8.84, 31.9], [-2.65, -9.6, 30.01], [-0.33, -8.84, 28.29], [-2.65, -9.61, 26.58], [-0.55, -8.76, 24.72], [-3.06, -9.39, 22.35], [-0.32, -8.55, 21.81], [-3.43, -7.31, 31.9], [-5.75, -8.08, 30.01], [-3.43, -7.32, 28.29], [-5.75, -8.08, 26.58], [-3.46, -7.4, 24.85], [-5.74, -7.92, 23.04], [-3.84, -6.7, 21.3], [-1.88, -11.9, 31.9], [-4.2, -12.66, 30.01], [-1.88, -11.9, 28.29], [-4.2, -12.67, 26.58], [-1.97, -11.77, 24.67], [-3.73, -12.8, 22.61], [-1.22, -11.88, 21.04], [-4.98, -10.37, 31.9], [-7.3, -11.13, 30.01], [-4.98, -10.37, 28.29], [-7.3, -11.14, 26.58], [-4.84, -10.39, 24.62], [-7.21, -11.13, 23.32], [-5.66, -10.58, 20.91]], "largest_force_eV_per_A": 0.061}, "notes_on_the_results": {"warnings": ["The joined cell has rearranged, moving an atom of Li in Li by 1.3 Å, and another search could end elsewhere."]}, "run_times": ["structure search with the learned potential PET-MAD and D3 (142 atoms): 125 s on 16 vCPUs (Intel Xeon).", "r²SCAN+rVV10 relaxation of a slab in our DFT code, 2 runs (72 to 142 atoms): 111 to 656 s each on 16 vCPUs (AMD EPYC, Intel Xeon).", "r²SCAN+rVV10 single point of a slab in our DFT code, 2 runs (72 to 142 atoms): 156 to 244 s each on 16 vCPUs (AMD EPYC, Intel Xeon).", "r²SCAN+rVV10 relaxation of a slab in our DFT code (70 atoms): 37 s on 16 vCPUs (AMD EPYC).", "r²SCAN+rVV10 single point of a slab in our DFT code (70 atoms): 56 s on 16 vCPUs (AMD EPYC)."]}